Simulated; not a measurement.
{"formula": "NbMo2Ge6", "space_group": "C222", "property": "electric field gradients and quadrupole couplings", "method": {"name": "r²SCAN", "program": "dft", "known_error": "In our tests on 74 crystals, 83 quadrupole couplings of various elements lay typically 10% from the measured ones, and within 25% four times in five, though small ones can be far off."}, "notes": ["The gradients are for atoms at rest. Vzz is the tensor's principal value of largest size. A coupling is the size of eQVzz/h, for the isotope's tabulated quadrupole moment Q (Stone, IAEA, INDC(NDS)-0833, 2021). A site's number counts its element's sites in the structure's order."], "caution": "Some of these results are doubtful; see the notes after them.", "values": {"sites": {"Nb": {"Vzz_1e21_V_per_m2": -0.73, "asymmetry": 0.15, "Vzz_axis": "along a", "isotope": "93Nb", "quadrupole_coupling_size_MHz": 5.63, "highest_NQR_line_MHz": 0.937}, "Mo": {"Vzz_1e21_V_per_m2": 1.04, "asymmetry": 0.83, "isotope": "95Mo", "quadrupole_coupling_size_MHz": 0.552, "highest_NQR_line_MHz": 0.15}, "Ge1": {"Vzz_1e21_V_per_m2": 6.31, "asymmetry": 0.67, "isotope": "73Ge", "quadrupole_coupling_size_MHz": 29.9, "highest_NQR_line_MHz": 4.8}, "Ge2": {"Vzz_1e21_V_per_m2": -8.64, "asymmetry": 0.58, "isotope": "73Ge", "quadrupole_coupling_size_MHz": 40.9, "highest_NQR_line_MHz": 6.63}}}, "structure": {"cell": {"a": 4.896, "b": 8.422, "c": 6.728}, "sites": [["Nb", "2a", 0, 0, 0], ["Mo", "4k", 0.25, 0.25, 0.6655], ["Ge", "4g", 0, 0.3343, 0], ["Ge", "8l", 0.2473, 0.4166, 0.3352]], "relaxed_in": "r²SCAN", "starting_structure": "a calculated one from the Alexandria database"}, "ground_state": {"method": "r²SCAN", "program": "dft", "energy_above_hull_meV_per_atom": 70, "magnetic_order": "none"}, "notes_on_the_results": {"notes": ["By Löwdin's projections, Nb's d orbitals hold 4.59 electrons, and dxy + dx²−y² − (dxz + dyz)/2 − dz² is −0.01, with z along the axis of Vzz. These counts move charge from anions to cations, so they compare only between sites with like neighbours, and to about 0.03 electron. A positive imbalance makes Vzz more positive, but uneven p orbitals, which aren't counted, often outweigh it.", "At Mo, Ge1 and Ge2, a coarser mesh of k-points may change the gradient by up to a quarter, or by 0.04 × 10²¹ V/m² where it is small.", "Where the asymmetry is near 1, Vzz's sign and axis say little."]}, "run_times": {"this_property": ["r²SCAN single point with electric field gradients, 2 runs (9 atoms): 25 s (2,880 k-points) and 28 s (1,400 k-points) on 16 vCPUs (AMD EPYC).", "r²SCAN single point (9 atoms, 600 k-points): 57 s on 4 vCPUs (AMD EPYC).", "Together these used 18 vCPU-minutes."]}}